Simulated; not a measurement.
{"formula": "HgSe", "space_group": "F-43m", "property": "a first look at the phonon spectrum and its stability", "method": {"name": "harmonic phonons in a learned potential, starting from the crystal as relaxed in r²SCAN+rVV10", "program": "the learned potential PET-MAD", "settings": {"potential": "PET-MAD"}, "run_in": "PET-MAD", "by_quantity": ["standard entropy: PET-MAD, harmonic, on a structure that the potential relaxed and DFT didn't, at 298 K", "heat capacity: PET-MAD, harmonic, at constant volume, on a structure that the potential relaxed and DFT didn't, at 298 K", "highest phonon at Γ without LO–TO splitting: PET-MAD, harmonic, on a structure that the potential relaxed and DFT didn't"], "in_general": "The potential, and not DFT, relaxes the crystal. Force constants come from moving each atom in a supercell. A potential has no electric fields or spins, so the LO–TO splitting is missing. In PET-MAD, 14 of 217 non-magnetic crystals known at room temperature have imaginary modes, and nine in ten of the stable ones' entropies lie within 8% of measured ones (CRC Handbook; Robie and Hemingway, 1995). The potential gives the forces, and no DFT is run. Our own scripts relax the crystal, and find the force constants and frequencies at the calculated wavevectors. phonopy interpolates, and the scripts sum over its modes."}, "notes": ["Dispersion: every mode's frequency in cm⁻¹ along three lines from Γ, in the reciprocal axes of the conventional cell, up to the wave that doubles the primitive cell. A point with * is interpolated."], "structure": {"cell": {"a": 6.144}, "sites": [["Hg", "4a", 0, 0, 0], ["Se", "4c", 0.25, 0.25, 0.25]], "relaxed_in": "r²SCAN+rVV10", "starting_structure": "a measured one from the Crystallography Open Database"}, "values": {"has_no_imaginary_phonon_by_a_learned_potential": true, "lowest_optical_phonon_at_Γ_(negative_if_imaginary)_by_a_learned_potential_in_cm⁻¹": 111, "highest_phonon_at_Γ_without_the_LO_shift_by_a_learned_potential_in_cm⁻¹": 111, "lowest_phonon_among_the_waves_that_double_the_cell_(negative_if_imaginary)_by_a_learned_potential_in_cm⁻¹": 18, "most_imaginary_phonon_(negative_or_0_if_there_is_none)_by_a_learned_potential_in_cm⁻¹": 0, "top_of_the_phonon_spectrum_by_a_learned_potential_in_cm⁻¹": 176, "mean_phonon_frequency_by_a_learned_potential_in_cm⁻¹": 97, "ratio_of_the_lowest_phonon_gap's_upper_edge_to_its_lower_(1_if_there_is_no_gap)_by_a_learned_potential": 1.25, "zero-point_energy_by_a_learned_potential_in_meV_per_atom": 18.0, "vibrational_entropy_at_298_K_by_a_learned_potential_in_J/(K·mol_of_atoms)": 51.8, "harmonic_heat_capacity_at_298_K_by_a_learned_potential_in_J/(K·mol_of_atoms)": 24.3}, "notes_on_the_results": {"notes": ["Harmonic phonons in the learned potential PET-MAD, which learned r²SCAN, from moving each atom in a supercell at least 21 Å across. The potential itself relaxed the crystal, to 29.79 Å³ per atom, and every value here is for that structure, which DFT didn't relax.", "Stability: no mode is imaginary at the wavevectors that were calculated, and the interpolation finds none between them, though it can miss a weak instability to a uniform strain.", "At Γ the optical modes are at 111 (×3) cm⁻¹. The whole spectrum's top is 176 cm⁻¹.", "On the zone's boundary, where a wave doubles the cell, the lowest mode at each point is 18 cm⁻¹ at X and 20 cm⁻¹ at L. The softest has 87% of its kinetic energy on Hg and 13% on Se, and moves the atoms mostly across the wavevector. Hg moves furthest.", "Branches, with each element's share of their kinetic energy: 3 from 0 to 89 cm⁻¹ (88% Hg, 12% Se); 3 from 111 to 176 cm⁻¹ (88% Se, 12% Hg). The gap between them is 22 cm⁻¹ wide, and the frequency of its upper edge is 1.25 times that of its lower edge.", "The mean frequency is 97 cm⁻¹. By element it is 54 for Hg and 139 for Se. At 298 K the root-mean-square displacement along one axis is 0.209 Å for Hg and 0.152 Å for Se.", "The zero-point energy is 18.0 meV per atom, and the vibrational free energy, with it, is −81 meV per atom at 298 K, −273 at 600 K and −588 at 1000 K. At 298 K the entropy is 51.8 and the heat capacity at constant volume 24.3 J/(K·mol of atoms), which is 98% of 3R. These leave out anharmonicity, thermal expansion and any part of the electrons or spins.", "Along (ζ, 0, 0), ζ = 0: 0 (×3), 111 (×3); ζ = 1/4*: 21 (×2), 33, 123 (×2), 135; ζ = 1/2: 22 (×2), 64, 142 (×2), 152; ζ = 3/4*: 19 (×2), 83, 158 (×2), 158; ζ = 1: 18 (×2), 89, 161, 163 (×2).", "Along (ζ, ζ, 0), ζ = 0: as above; ζ = 1/4: 15, 23, 49, 120, 129, 155; ζ = 1/2: 21, 29, 76, 139, 152, 169; ζ = 3/4: 19, 26, 85, 157, 159, 171; ζ = 1: 18 (×2), 89, 161, 163 (×2).", "Along (ζ, ζ, ζ), ζ = 0: as above; ζ = 1/8*: 15 (×2), 33, 116 (×2), 137; ζ = 1/4*: 19 (×2), 59, 127 (×2), 162; ζ = 3/8*: 19 (×2), 76, 135 (×2), 170; ζ = 1/2: 20 (×2), 80, 137 (×2), 176."]}, "run_times": {"this_calculation": ["The learned potential PET-MAD, relaxation, and finite-displacement phonons in a supercell (256 atoms, 12 displacements): 24 s on 4 vCPUs (AMD EPYC).", "phonopy, phonon spectrum and thermal properties from given force constants (2 atoms): 1 s on 4 vCPUs (AMD EPYC).", "phonopy, phonon dispersion from given force constants (2 atoms): 2 s on 4 vCPUs (AMD EPYC).", "Together these used 1.8 vCPU-minutes."]}}